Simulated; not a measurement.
{"material": "amorphous SiO₂/largely crystalline HfO₂ with an oxide layer of 75% V and 25% W", "family": "dipole layers between amorphous silica and largely crystalline hafnia", "design": {"dopant": "W", "codopant": "V", "share": 75}, "added_cations_1e14_per_cm2": {"V": 5.44, "W": 1.81}, "method": "Learned potentials made this structure. NEP89 quenched the two films, and PET-MAD relaxed them, and then, with every mass set to 25 u, melted the middle of the stack at 5000 K, held it at 3200 K for 4.5 ps, cooled it to 1400 K in 9 ps and then to 100 K, and relaxed it. r²SCAN at 500 eV (PAW, Γ point, dipole correction) then relaxed it for up to 12 steps, towards 0.12 eV/Å. Atoms tagged 0 stayed where the potentials put them, and those tagged 2 moved as one body. The undoped stacks' and crystalline oxides' values were calculated beforehand in the DFT code, with the same PAW files. A threshold shift is the vacuum step of a blank, which is the same stack with a layer of HfO₂, less this stack's.", "check_against_measurements": "This method missed its check: for six elements, differences between mean shifts were 0.32 V off, where 0.25 was allowed and predicting no change gives 0.44. That supports a large change's direction, and not its size. The other quantities are unchecked. No measured shift was compared for V. No measured shift was compared for W.", "limits": "There is no silicon channel, gate metal or fixed charge, and the layer was put at the interface by hand. The potentials have no explicit long-range electrostatics. PET-MAD's energies favour large dipoles more than r²SCAN's do, so it probably exaggerates differences between layers. The slab's free faces can set its gap. The melt's height is fixed by an assumed volume for each oxide, which the added thickness mostly repeats.", "note": "This is one small glass. Its step scatters from glass to glass by 0.6 to 1.2 V, depending on the layer, so only the mean of many is a prediction. A state's shares are as the DFT code divides it among the atoms, and another division would give other shares.", "zero_of_the_shifts": "The blank only adds HfO₂ to HfO₂, which should shift nothing, yet its vacuum step lies 0.26 ± 0.05 V from that of the stack with no layer, for an unknown cause. So the zero of these shifts is unsure by about that much, and those from the blank were mostly more negative than the measured ones. This layer's mean shift is negative from the blank and positive from the stack with no layer, so the calculation doesn't show which way it moves a threshold.", "threshold_shift_of_all_cells_V": {"mean": -0.19, "standard_error": 0.072, "cells": 119, "mean_from_the_stack_with_no_layer": 0.081}, "r2SCAN": {"vacuum_step_hafnia_less_silica_eV": -0.793, "slab_gap_eV": 1.903, "highest_filled_state_shares": {"Si": 0.0, "O": 0.95, "Hf": 0.05, "W": 0.0, "V": 0.0}, "lowest_empty_state_shares": {"Si": 0.02, "O": 0.28, "Hf": 0.01, "W": 0.0, "V": 0.69}, "threshold_shift_V": -0.901, "largest_force_left_eV_per_angstrom": 0.065, "dopants": {"V": {"effective_coordination_number": 3.84, "oxygen_bond_angstrom": 1.711, "share_of_its_oxygens_on_Si": 0.22, "share_of_its_oxygens_on_Hf": 0.61}, "W": {"effective_coordination_number": 4.63, "oxygen_bond_angstrom": 1.844, "share_of_its_oxygens_on_Si": 0.2, "share_of_its_oxygens_on_Hf": 0.7}}, "Si_O_Si_bridges": 42, "oxygens_on_one_Si": 12, "O_O_bonds": 0}, "structure_from_the_learned_potentials": {"cell_angstrom": [10.5, 10.5, 30.0], "elements": "Si O O O O O Si O O O O O Si Si O Si O O O Si O O O Si O Si Si Si O O Si Si O Si Si Si O O O Si Si O Si O O Si O O O O O Si O Si O O O O Si O Si O Si O O O O O O O O O O O O O O O Hf Hf O O O O O Hf Hf Hf Hf O O O O O O O Hf O Hf Hf O Hf O Hf Hf O O O O O Hf O O O O O O Hf O O O Hf O O Hf Hf O Hf O O Hf O Hf Hf O Hf O O O O O O Hf Hf O O W O V O V O O O O O V O O O V O O O O O O V W O O V O", "tags": "11011111001111111000010010000111011000100000100000101010101000101110011111122212122121211121221121222221222111211212211212111112221221221112221111111111111111111111111111111", "positions_angstrom": [[9.918, 0.911, 11.547], [0.013, 4.921, 13.915], [5.498, 1.942, 7.67], [5.344, 7.844, 11.771], [8.611, 1.569, 12.205], [3.572, 7.662, 9.895], [2.434, 6.726, 9.277], [0.33, 2.191, 16.393], [8.62, 5.064, 6.57], [3.021, 6.167, 7.876], [3.716, 1.437, 12.344], [7.501, 3.447, 10.791], [4.858, 8.486, 10.388], [7.203, 2.329, 11.933], [8.044, 5.676, 14.215], [6.324, 2.079, 14.841], [6.735, 5.816, 11.367], [2.45, 4.68, 5.667], [6.457, 4.384, 7.899], [3.416, 8.642, 6.131], [3.221, 0.674, 7.31], [8.21, 5.622, 9.199], [1.993, 8.897, 6.927], [6.089, 3.212, 6.847], [5.936, 0.493, 14.696], [8.752, 9.887, 7.192], [2.376, 6.126, 6.361], [6.188, 8.374, 7.682], [5.011, 3.895, 5.844], [3.869, 1.8, 9.8], [2.622, 5.339, 11.794], [4.58, 1.004, 11.028], [9.232, 0.253, 5.892], [7.937, 5.011, 10.689], [9.344, 5.79, 13.215], [0.744, 7.982, 7.453], [3.233, 3.182, 7.662], [9.786, 8.64, 7.364], [1.076, 7.57, 8.986], [7.53, 5.58, 7.686], [8.826, 3.444, 6.471], [0.48, 1.343, 7.51], [0.002, 1.269, 5.95], [3.533, 9.895, 5.1], [2.073, 5.528, 10.293], [3.462, 3.5, 6.063], [7.404, 2.807, 6.0], [4.726, 8.61, 7.064], [8.807, 0.345, 8.511], [3.287, 2.171, 5.156], [9.188, 5.195, 11.705], [3.953, 1.818, 8.211], [9.798, 9.804, 11.775], [2.821, 0.724, 5.703], [0.815, 1.311, 12.296], [9.991, 2.781, 5.543], [6.13, 1.326, 11.235], [9.069, 2.975, 8.013], [5.479, 6.297, 12.204], [6.768, 6.92, 7.264], [9.789, 1.638, 8.57], [0.836, 6.633, 6.523], [9.775, 8.97, 13.208], [7.237, 9.408, 7.018], [4.38, 9.983, 10.634], [10.226, 1.622, 10.113], [9.198, 0.194, 16.965], [3.229, 7.18, 5.45], [1.272, 0.677, 5.189], [7.08, 9.393, 17.601], [6.6, 2.804, 13.359], [6.054, 8.479, 9.287], [8.905, 8.928, 21.243], [9.36, 5.473, 21.282], [8.058, 6.435, 16.737], [10.114, 5.517, 24.85], [2.057, 5.523, 24.89], [7.625, 3.775, 23.082], [0.913, 3.808, 15.286], [0.909, 0.267, 24.47], [8.441, 0.304, 19.576], [10.152, 3.766, 22.893], [2.058, 9.016, 24.89], [3.716, 5.337, 21.303], [4.859, 5.529, 24.831], [10.15, 0.294, 20.764], [3.49, 9.021, 23.355], [10.112, 3.652, 20.61], [2.344, 2.009, 19.462], [1.472, 6.964, 20.052], [4.86, 2.028, 24.833], [2.647, 4.559, 15.519], [10.151, 7.269, 22.894], [4.9, 7.273, 22.873], [3.746, 2.183, 21.019], [3.352, 0.188, 19.408], [8.742, 5.524, 23.378], [5.5, 5.682, 16.387], [8.742, 2.025, 23.377], [0.91, 7.269, 24.472], [7.627, 7.276, 23.082], [6.15, 0.277, 24.465], [4.859, 9.026, 24.829], [2.585, 8.796, 19.762], [0.911, 3.768, 24.472], [2.371, 0.269, 23.072], [4.899, 3.772, 22.877], [9.448, 8.343, 18.864], [4.045, 7.295, 19.482], [6.288, 5.594, 21.211], [6.152, 3.776, 24.465], [8.857, 2.094, 21.253], [3.894, 9.069, 21.296], [7.299, 5.526, 24.894], [2.876, 2.703, 17.693], [2.374, 3.772, 23.075], [10.114, 9.025, 24.849], [7.548, 10.272, 15.673], [2.031, 2.233, 14.382], [2.061, 2.018, 24.889], [2.895, 7.656, 15.245], [6.152, 7.276, 24.462], [4.43, 4.351, 18.97], [2.284, 8.679, 17.704], [2.818, 5.509, 19.582], [5.508, 7.373, 20.827], [6.307, 2.006, 21.298], [3.491, 2.021, 23.358], [7.302, 2.028, 24.9], [7.624, 0.278, 23.083], [5.371, 3.956, 20.801], [7.299, 9.028, 24.895], [3.49, 5.524, 23.357], [4.949, 0.415, 20.717], [2.371, 7.272, 23.07], [8.742, 9.027, 23.376], [7.12, 7.321, 19.504], [6.086, 1.127, 19.064], [0.935, 9.261, 20.777], [4.898, 0.274, 22.876], [10.119, 2.018, 24.846], [10.15, 0.265, 22.89], [10.074, 7.289, 20.644], [4.076, 4.029, 16.827], [6.601, 8.198, 15.348], [0.374, 7.157, 16.533], [6.694, 6.46, 15.322], [6.314, 9.353, 20.518], [2.089, 7.343, 16.741], [0.852, 1.932, 20.947], [9.646, 6.066, 17.298], [5.589, 6.232, 13.801], [10.102, 4.622, 16.63], [7.714, 1.825, 15.652], [2.068, 6.549, 12.723], [4.226, 5.358, 11.792], [10.039, 1.444, 17.665], [2.141, 3.845, 12.248], [0.811, 9.052, 13.794], [7.056, 3.581, 19.493], [2.212, 2.185, 12.766], [2.738, 5.992, 17.538], [9.801, 5.807, 18.931], [0.724, 0.723, 18.756], [1.446, 4.023, 19.76], [9.557, 7.386, 12.982], [8.757, 9.622, 14.241], [7.354, 1.975, 19.851], [7.77, 8.987, 19.178], [3.311, 9.017, 12.983], [5.243, 2.962, 15.666], [2.249, 8.073, 13.631], [9.356, 2.645, 18.819]]}, "structure_after_r2SCAN": {"cell_angstrom": [10.5, 10.5, 30.0], "elements": "Si O O O O O Si O O O O O Si Si O Si O O O Si O O O Si O Si Si Si O O Si Si O Si Si Si O O O Si Si O Si O O Si O O O O O Si O Si O O O O Si O Si O Si O O O O O O O O O O O O O O O Hf Hf O O O O O Hf Hf Hf Hf O O O O O O O Hf O Hf Hf O Hf O Hf Hf O O O O O Hf O O O O O O Hf O O O Hf O O Hf Hf O Hf O O Hf O Hf Hf O Hf O O O O O O Hf Hf O O W O V O V O O O O O V O O O V O O O O O O V W O O V O", "tags": "11011111001111111000010010000111011000100000100000101010101000101110011111122212122121211121221121222221222111211212211212111112221221221112221111111111111111111111111111111", "positions_angstrom": [[10.0, 1.199, 11.599], [0.327, 5.317, 13.891], [5.498, 1.942, 7.67], [5.318, 8.02, 11.756], [8.614, 1.768, 12.164], [3.585, 7.901, 9.781], [2.51, 6.824, 9.272], [0.636, 2.813, 16.448], [8.62, 5.064, 6.57], [3.021, 6.167, 7.876], [3.724, 1.58, 12.329], [7.555, 3.753, 10.864], [4.898, 8.632, 10.347], [7.238, 2.599, 11.951], [8.32, 5.941, 14.215], [6.583, 2.474, 14.908], [7.029, 6.224, 11.443], [2.45, 4.68, 5.667], [6.457, 4.384, 7.899], [3.416, 8.642, 6.131], [3.221, 0.674, 7.31], [8.259, 5.718, 9.169], [1.993, 8.897, 6.927], [6.089, 3.212, 6.847], [6.222, 0.878, 14.882], [8.752, 9.887, 7.192], [2.376, 6.126, 6.361], [6.188, 8.374, 7.682], [5.011, 3.895, 5.844], [3.848, 1.906, 9.795], [2.957, 5.582, 11.889], [4.625, 1.184, 11.022], [9.232, 0.253, 5.892], [8.101, 5.271, 10.73], [9.59, 6.082, 13.188], [0.744, 7.982, 7.453], [3.233, 3.182, 7.662], [9.786, 8.64, 7.364], [1.088, 7.558, 8.986], [7.53, 5.58, 7.686], [8.826, 3.444, 6.471], [0.48, 1.343, 7.51], [0.002, 1.269, 5.95], [3.533, 9.895, 5.1], [2.347, 5.689, 10.402], [3.462, 3.5, 6.063], [7.404, 2.807, 6.0], [4.726, 8.61, 7.064], [8.807, 0.345, 8.511], [3.287, 2.171, 5.156], [9.408, 5.425, 11.692], [3.953, 1.818, 8.211], [10.037, 10.098, 11.823], [2.821, 0.724, 5.703], [0.786, 1.823, 12.406], [9.991, 2.781, 5.543], [6.132, 1.644, 11.244], [9.069, 2.975, 8.013], [5.724, 6.559, 12.282], [6.768, 6.92, 7.264], [9.789, 1.638, 8.57], [0.836, 6.633, 6.523], [10.028, 9.247, 13.232], [7.237, 9.408, 7.018], [4.572, 10.171, 10.558], [10.279, 1.725, 10.092], [9.578, 0.803, 16.991], [3.229, 7.18, 5.45], [1.272, 0.677, 5.189], [7.45, 10.046, 17.657], [6.676, 3.107, 13.372], [6.109, 8.502, 9.28], [9.349, 9.698, 21.271], [9.817, 6.258, 21.322], [8.546, 6.886, 16.668], [10.574, 6.299, 24.883], [2.517, 6.304, 24.922], [8.085, 4.556, 23.114], [1.344, 4.319, 15.282], [1.369, 1.049, 24.503], [8.887, 1.045, 19.576], [10.612, 4.548, 22.926], [2.518, 9.798, 24.922], [4.178, 6.156, 21.313], [5.319, 6.31, 24.864], [10.575, 1.049, 20.796], [3.95, 9.803, 23.388], [10.528, 4.438, 20.618], [2.759, 2.765, 19.542], [1.9, 7.727, 20.001], [5.32, 2.81, 24.866], [3.094, 5.05, 15.443], [10.611, 8.05, 22.926], [5.36, 8.055, 22.905], [4.194, 2.942, 21.075], [3.79, 0.965, 19.464], [9.202, 6.306, 23.41], [5.926, 6.158, 16.477], [9.202, 2.806, 23.41], [1.37, 8.051, 24.504], [8.087, 8.058, 23.114], [6.61, 1.058, 24.498], [5.319, 9.808, 24.862], [3.029, 9.57, 19.775], [1.371, 4.55, 24.505], [2.831, 1.05, 23.104], [5.359, 4.554, 22.909], [9.85, 9.042, 18.915], [4.469, 8.049, 19.474], [6.728, 6.33, 21.23], [6.612, 4.557, 24.497], [9.286, 2.867, 21.275], [4.333, 9.818, 21.313], [7.759, 6.308, 24.927], [3.154, 3.364, 17.698], [2.834, 4.554, 23.107], [10.574, 9.807, 24.882], [7.942, 10.753, 15.724], [2.289, 2.518, 14.47], [2.521, 2.8, 24.922], [3.271, 8.224, 15.239], [6.612, 8.058, 24.494], [4.783, 4.973, 19.008], [2.819, 9.398, 17.701], [3.263, 6.264, 19.587], [5.905, 8.095, 20.86], [6.766, 2.759, 21.331], [3.951, 2.803, 23.39], [7.762, 2.81, 24.932], [8.084, 1.06, 23.116], [5.808, 4.696, 20.833], [7.759, 9.809, 24.928], [3.95, 6.305, 23.39], [5.407, 1.17, 20.752], [2.831, 8.053, 23.103], [9.202, 9.809, 23.408], [7.51, 8.043, 19.533], [6.517, 1.872, 19.101], [1.373, 10.008, 20.81], [5.358, 1.056, 22.909], [10.579, 2.8, 24.878], [10.61, 1.047, 22.923], [10.548, 8.067, 20.696], [4.444, 4.579, 16.849], [7.018, 8.614, 15.391], [0.777, 7.94, 16.669], [7.089, 6.878, 15.351], [6.761, 10.088, 20.59], [2.51, 8.05, 16.787], [1.266, 2.702, 20.972], [10.134, 6.706, 17.331], [5.898, 6.653, 13.872], [10.831, 5.339, 16.702], [8.066, 2.299, 15.554], [2.496, 6.869, 12.762], [4.564, 5.484, 11.899], [10.385, 2.064, 17.736], [2.413, 4.133, 12.422], [1.069, 9.245, 13.79], [7.476, 4.329, 19.496], [2.328, 2.458, 12.851], [3.142, 6.649, 17.506], [10.21, 6.46, 18.969], [1.13, 1.427, 18.81], [1.878, 4.796, 19.82], [9.726, 7.688, 12.94], [9.108, 9.973, 14.306], [7.805, 2.734, 19.867], [8.181, 9.694, 19.24], [3.509, 9.462, 12.884], [5.584, 3.402, 15.778], [2.59, 8.434, 13.618], [9.742, 3.35, 18.837]]}, "run_times": ["melt and quench of 2 cells with the learned potential PET-MAD, 64 runs (173 atoms): 3,516 to 6,441 s each on 4 vCPUs (AMD EPYC).", "r²SCAN relaxation, 128 runs (173 atoms): 107 to 1,546 s each on 16 vCPUs (AMD EPYC, Intel Xeon).", "HSE06 single point, 4 runs (173 atoms): 647 to 3,188 s each on 16 vCPUs (AMD EPYC, Intel Xeon)."]}